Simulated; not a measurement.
{"formula": "Hg4Te3S", "space_group": "P-4m2", "property": "optical response and colour of a metal", "method": {"name": "r²SCAN+rVV10", "program": "dft", "known_error": "In our tests on 21 metals, its reflectance near 633 nm missed the measured one by 4 percentage points in the median, but by 19 to 28 in copper, TiN and AuAl₂, and in an earlier test by 38 in VN."}, "notes": ["The spectrum is that of independent particles, without local fields or spin–orbit coupling. The free electrons' damping isn't calculated, but taken as 0.1 eV. The transitions between bands are smeared by 0.1 eV, and their lifetimes, which would smooth peaks and dips, are left out.", "A reflectance is a flat surface's at normal incidence, and the colour is that of its mirror reflection in daylight. They and ε are means over polarisations. The film is free-standing and has that mean ε, and the sunlight is AM1.5G. The sphere is far smaller than the wavelength, and a value for a range is a mean over photon energy."], "caution": "Some of these results are doubtful; see the notes after them.", "values": {"unscreened_plasma_energy_of_free_electrons_eV": null, "polarisation_of_plasmon_and_onset": "none, as they are those of the mean ε", "lowest_plasmon_eV": null, "interband_onset_eV": null, "reflectance_percent": {"450 nm": 32, "550 nm": 34, "633 nm": 37, "650 nm": 38}, "permittivity_at_633_nm": {"ε1": 10, "ε2": 10}, "interband_ε2": {"0.5 eV": 4.4, "0.75 eV": 4.3, "1 eV": 4.4, "1.25 eV": 5.0, "1.5 eV": 4.9, "2 eV": 10, "3 eV": 8.1, "5 eV": 8.1}, "colour_CIELAB": {"L*": 66, "a*": 2, "b*": 3, "C*": 4}, "sunlight_absorbed_by_an_opaque_piece_percent": 66, "daylight_through_a_10_nm_film_percent": 42, "width_of_hyperbolic_range_eV": 0.0, "absorption_of_a_small_sphere_in_water_um2_per_um3": {"400 to 700 nm": 12, "700 to 1350 nm": 2.7}, "mean_interband_ε2_from_800_to_2500_nm": 4.6}, "structure": {"cell": {"a": 4.521, "c": 12.639}, "sites": [["Hg", "2g", 0, 0.5, 0.1328], ["Hg", "2g", 0, 0.5, 0.6036], ["Te", "1a", 0, 0, 0], ["Te", "2f", 0.5, 0.5, 0.2648], ["S", "1d", 0, 0, 0.5]], "relaxed_in": "r²SCAN+rVV10", "starting_structure": "a calculated one, made by putting other elements into a structure from the Materials Project or the Crystallography Open Database and relaxing it with the learned potential PET-OMat"}, "ground_state": {"method": "r²SCAN+rVV10", "program": "dft", "energy_above_hull_meV_per_atom": 30, "magnetic_order": "none"}, "notes_on_the_results": {"notes": ["In this method it is a semimetal, whose few free carriers depend on how the Fermi level is smeared. Their plasma energy comes out about 0.2 eV (0.2 across c and 0.1 along c), which is too rough to count as a value, and the plasmon gets none either.", "Up to 8 eV, the mean ε₂ of the transitions between bands has local peaks of 10 at 2.0 eV, 9.7 at 4.6 eV and 7.8 at 6.3 eV. It is already over 1 at 0.3 eV, the lowest energy that is looked at, so no onset is given.", "The absorption of a small sphere of it in water has no strong, clear peak between 0.5 and 5 eV, but rises to 53 μm² per μm³ by 5 eV. The sphere's plasmon needs ε₁ near −3.5 and a small ε₂.", "From 5.02 eV to 5.64 eV, ε₁ is negative for one polarisation and positive for another, and that is the widest of several such stretches. But to count as hyperbolic it has to be larger in size than ε₂ in both, and no such range is 0.05 eV wide. Within that stretch it comes nearest at 5.12 eV, where ε is 0.79 + 7.1i across c and −0.30 + 7.7i along c.", "The remaining notes are on the crystal's structure and ground state.", "The ground state's bands, in r²SCAN+rVV10, touch or overlap only slightly, and that functional can close a real gap."]}, "run_times": {"this_property": ["r²SCAN+rVV10 single point with independent-particle optics (8 atoms, 256 k-points, 70 empty bands): 21 min on 4 vCPUs (AMD EPYC)."]}}